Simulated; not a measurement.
{"material": "monolayer PtSe₂ on ZrTe₂", "family": "contacts to monolayer semiconductors", "design": {"channel": "PtSe2", "contact": "ZrTe2", "face": null}, "system": "monolayer PtSe₂ on ZrTe₂", "channel": "PtSe₂", "contact": "ZrTe₂", "contact_structure": "1T", "contact_face": "(0001)", "method": "One unstrained sheet on a slab of the contact, relaxed in r²SCAN+rVV10 by our DFT code, with 0.1 eV of Gaussian smearing, from a structure that the learned potential PET-MAD had chosen and relaxed. The free sheet's HSE06 band edges, with spin–orbit shifts from r²SCAN in VASP, are placed by the electrostatic potential at the sheet's innermost atoms. The values are the cells' weighted mean.", "check_against_measurements": {"summary": "Against published spectra of 18 monolayers on clean conductors (such as those of Bruix et al.), hole barriers were 0.20 eV off (root mean square, and 0.64 at worst), and the change from one channel to another 0.13 eV off, while three monolayer transistors' electron barriers (Xing et al. and Liu et al.) were 0.16 to 0.63 eV under the calculated ones. The change from one contact to another is much less sure: in those spectra it was 0.23 eV off, no better than predicting no change (0.20), and in devices, mostly of thicker flakes that were calculated as one sheet, it was 0.34 eV off against 0.42, a gain that rests on one laboratory's series, with only 5 of 14 large calculated changes measured at half their size or more. One more measured contact gave no result, as its relaxation didn't settle. A later comparison, with one spectrum each of MoSSe, WSSe, PtTe₂, phosphorene, arsenene and PbI₂ (such as that of Sakano et al.), was worse: their hole barriers were 0.38 eV off (0.73 for phosphorene), and a change of channel 0.41 eV, against 0.73 for predicting none. Beyond those, only the dichalcogenides of Mo and W, PtSe₂, InSe and GaSe were compared. The other properties, the metallic compounds and most of the other contacts weren't.", "properties": {"electron barrier": {"bar": "missed, with an error of 0.23 eV in a change of contact in spectra, against 0.20 for predicting no change, though it met the bar in devices and, over all the spectra, for a change of channel", "least_change_taken_as_resolved": "0.45 eV"}, "hole barrier": {"bar": "missed, with an error of 0.23 eV in a change of contact in spectra, against 0.20 for predicting no change, though it met the bar in devices and, over all the spectra, for a change of channel", "least_change_taken_as_resolved": "0.45 eV"}}, "failed": {"a barrier's change between two contacts, against spectra": "an error in a change of 0.23 eV, against a bar of 0.40 and 0.20 for predicting no change, though it beat that against devices"}}, "limits": "This is an ideal, clean and static contact to an undoped sheet, unlike a metal that is evaporated straight onto one. The free sheet's edges are moved rigidly, which leaves out the contact's screening of the gap and the mixing of their states. Barriers read from transistors can be far lower. Only pure Fe, Co and Ni have spin, and no charge density wave is looked for, though a contact's free top layer can relax into one. The sheet can shift one thin slab's work function by up to about 0.3 eV.", "definitions": "The electron barrier is the sheet's conduction edge less the Fermi level, and the hole barrier the Fermi level less its valence edge. The spacing is between the two facing planes of atoms. The work of separation parts the two without letting either relax.", "free_sheet": {"structure": "1T", "lattice_A": [3.684, 3.684], "ionisation_energy_eV": 5.874, "electron_affinity_eV": 4.133}, "values": {"electron_barrier_eV": 0.904, "hole_barrier_eV": 0.837, "work_function_of_slab_underside_eV": 5.038, "vacuum_level_change_on_adding_sheet_eV": -0.0, "rigid_work_of_separation_J_per_m2": 0.256, "spacing_between_outer_planes_A": 3.477}, "cells": [{"contact_thickness": "2 layers", "contact_strains": [0.006, 0.006], "area_A2": 223.37, "weight": 0.867, "values": {"electron_barrier_eV": 0.92, "hole_barrier_eV": 0.822, "work_function_of_slab_underside_eV": 5.054, "vacuum_level_change_on_adding_sheet_eV": -0.001, "rigid_work_of_separation_J_per_m2": 0.254, "spacing_between_outer_planes_A": 3.48}, "largest_force_eV_per_A": 0.005, "structure_from_learned_potential": {"cell_A": [[-1.842, -15.954, 0.0], [12.896, -9.572, 0.0], [0.0, 0.0, 30.48]], "symbols": ["Pt", "Se", "Se", "Pt", "Se", "Se", "Pt", "Se", "Se", "Pt", "Se", "Se", "Pt", "Se", "Se", "Pt", "Se", "Se", "Pt", "Se", "Se", "Pt", "Se", "Se", "Pt", "Se", "Se", "Pt", "Se", "Se", "Pt", "Se", "Se", "Pt", "Se", "Se", "Pt", "Se", "Se", "Pt", "Se", "Se", "Pt", "Se", "Se", "Pt", "Se", "Se", "Pt", "Se", "Se", "Pt", "Se", "Se", "Pt", "Se", "Se", "Te", "Te", "Te", "Te", "Te", "Te", "Te", "Te", "Te", "Te", "Te", "Te", "Te", "Te", "Te", "Te", "Zr", "Zr", "Zr", "Zr", "Zr", "Zr", "Zr", "Zr", "Zr", "Zr", "Zr", "Zr", "Zr", "Zr", "Zr", "Zr", "Te", "Te", "Te", "Te", "Te", "Te", "Te", "Te", "Te", "Te", "Te", "Te", "Te", "Te", "Te", "Te", "Te", "Te", "Te", "Te", "Te", "Te", "Te", "Te", "Te", "Te", "Te", "Te", "Te", "Te", "Te", "Te", "Zr", "Zr", "Zr", "Zr", "Zr", "Zr", "Zr", "Zr", "Zr", "Zr", "Zr", "Zr", "Zr", "Zr", "Zr", "Zr", "Te", "Te", "Te", "Te", "Te", "Te", "Te", "Te", "Te", "Te", "Te", "Te", "Te", "Te", "Te", "Te"], "positions_A": [[14.738, -36.732, 22.14], [14.745, -34.608, 23.48], [16.576, -35.675, 20.811], [12.9, -33.535, 22.153], [12.895, -31.399, 23.475], [14.753, -32.49, 20.826], [11.054, -30.344, 22.137], [11.058, -28.22, 23.475], [12.891, -29.291, 20.797], [20.264, -39.926, 22.138], [20.256, -37.802, 23.474], [22.095, -38.856, 20.817], [18.427, -36.732, 22.129], [18.435, -34.609, 23.474], [20.271, -35.648, 20.825], [16.588, -33.547, 22.144], [16.571, -31.419, 23.476], [18.423, -32.476, 20.806], [14.737, -30.351, 22.13], [14.741, -28.227, 23.468], [16.576, -29.277, 20.812], [12.903, -27.164, 22.133], [12.903, -25.038, 23.472], [14.742, -26.088, 20.804], [11.058, -23.969, 22.139], [11.048, -21.84, 23.467], [12.9, -22.909, 20.804], [22.104, -36.731, 22.151], [22.109, -34.596, 23.478], [23.947, -35.678, 20.836], [20.27, -33.531, 22.142], [20.266, -31.4, 23.474], [22.118, -32.477, 20.811], [18.415, -30.351, 22.143], [18.418, -28.224, 23.479], [20.246, -29.291, 20.824], [16.582, -27.155, 22.14], [16.584, -25.022, 23.473], [18.434, -26.092, 20.839], [14.74, -23.967, 22.136], [14.731, -21.841, 23.473], [16.576, -22.904, 20.805], [12.89, -20.778, 22.135], [12.896, -18.653, 23.476], [14.731, -19.705, 20.839], [11.061, -17.586, 22.137], [11.056, -15.458, 23.474], [12.906, -16.513, 20.818], [22.109, -30.346, 22.128], [22.12, -28.227, 23.473], [23.949, -29.276, 20.797], [20.269, -27.163, 22.151], [20.263, -25.03, 23.476], [22.111, -26.106, 20.817], [18.427, -23.961, 22.135], [18.428, -21.834, 23.468], [20.274, -22.907, 20.798], [8.305, -19.138, 17.407], [5.061, -16.765, 17.376], [1.847, -14.364, 17.418], [-1.374, -11.972, 17.423], [8.755, -15.151, 17.41], [5.53, -12.769, 17.425], [2.32, -10.379, 17.376], [-0.924, -7.989, 17.409], [9.221, -11.187, 17.405], [5.992, -8.764, 17.41], [2.755, -6.384, 17.406], [-0.445, -3.996, 17.41], [9.663, -7.192, 17.409], [6.467, -4.8, 17.409], [3.229, -2.395, 17.424], [0.004, 0.01, 17.378], [9.68, -17.292, 15.649], [6.46, -14.901, 15.653], [3.24, -12.522, 15.649], [0.006, -10.119, 15.651], [10.148, -13.311, 15.649], [6.914, -10.915, 15.664], [3.697, -8.517, 15.646], [0.466, -6.134, 15.65], [10.596, -9.322, 15.647], [7.378, -6.928, 15.64], [4.157, -4.531, 15.665], [0.933, -2.144, 15.653], [9.222, -21.29, 15.665], [6.001, -18.899, 15.648], [2.762, -16.501, 15.647], [-0.444, -14.097, 15.646], [7.375, -17.019, 13.893], [4.152, -14.63, 13.891], [0.93, -12.234, 13.89], [10.596, -19.419, 13.897], [7.834, -13.029, 13.898], [4.619, -10.642, 13.896], [1.385, -8.247, 13.892], [11.06, -15.426, 13.889], [8.291, -9.052, 13.892], [5.068, -6.643, 13.892], [1.853, -4.259, 13.898], [11.522, -11.44, 13.893], [6.923, -21.011, 13.892], [3.686, -18.624, 13.896], [0.465, -16.224, 13.89], [10.135, -23.396, 13.896], [8.29, -19.145, 10.514], [5.066, -16.752, 10.514], [1.842, -14.359, 10.514], [-1.382, -11.966, 10.514], [8.751, -15.156, 10.514], [5.527, -12.763, 10.514], [2.303, -10.37, 10.514], [-0.921, -7.977, 10.514], [9.211, -11.168, 10.514], [5.987, -8.775, 10.514], [2.763, -6.382, 10.514], [-0.461, -3.988, 10.514], [9.672, -7.179, 10.514], [6.448, -4.786, 10.514], [3.224, -2.393, 10.514], [0.0, 0.0, 10.514], [9.672, -17.284, 8.758], [6.448, -14.89, 8.758], [3.224, -12.497, 8.758], [0.0, -10.104, 8.758], [10.132, -13.295, 8.758], [6.908, -10.902, 8.758], [3.684, -8.509, 8.758], [0.461, -6.116, 8.758], [10.593, -9.307, 8.758], [7.369, -6.913, 8.758], [4.145, -4.52, 8.758], [0.921, -2.127, 8.758], [9.211, -21.272, 8.758], [5.987, -18.879, 8.758], [2.763, -16.486, 8.758], [-0.461, -14.093, 8.758], [7.369, -17.018, 7.0], [4.145, -14.625, 7.0], [0.921, -12.232, 7.0], [10.593, -19.411, 7.0], [7.829, -13.029, 7.0], [4.606, -10.636, 7.0], [1.382, -8.243, 7.0], [11.053, -15.422, 7.0], [8.29, -9.041, 7.0], [5.066, -6.648, 7.0], [1.842, -4.254, 7.0], [11.514, -11.434, 7.0], [6.908, -21.006, 7.0], [3.684, -18.613, 7.0], [0.461, -16.22, 7.0], [10.132, -23.399, 7.0]]}, "structure_after_dft": {"cell_A": [[-1.842, -15.954, 0.0], [12.896, -9.572, 0.0], [0.0, 0.0, 30.48]], "symbols": ["Pt", "Se", "Se", "Pt", "Se", "Se", "Pt", "Se", "Se", "Pt", "Se", "Se", "Pt", "Se", "Se", "Pt", "Se", "Se", "Pt", "Se", "Se", "Pt", "Se", "Se", "Pt", "Se", "Se", "Pt", "Se", "Se", "Pt", "Se", "Se", "Pt", "Se", "Se", "Pt", "Se", "Se", "Pt", "Se", "Se", "Pt", "Se", "Se", "Pt", "Se", "Se", "Pt", "Se", "Se", "Pt", "Se", "Se", "Pt", "Se", "Se", "Te", "Te", "Te", "Te", "Te", "Te", "Te", "Te", "Te", "Te", "Te", "Te", "Te", "Te", "Te", "Te", "Zr", "Zr", "Zr", "Zr", "Zr", "Zr", "Zr", "Zr", "Zr", "Zr", "Zr", "Zr", "Zr", "Zr", "Zr", "Zr", "Te", "Te", "Te", "Te", "Te", "Te", "Te", "Te", "Te", "Te", "Te", "Te", "Te", "Te", "Te", "Te", "Te", "Te", "Te", "Te", "Te", "Te", "Te", "Te", "Te", "Te", "Te", "Te", "Te", "Te", "Te", "Te", "Zr", "Zr", "Zr", "Zr", "Zr", "Zr", "Zr", "Zr", "Zr", "Zr", "Zr", "Zr", "Zr", "Zr", "Zr", "Zr", "Te", "Te", "Te", "Te", "Te", "Te", "Te", "Te", "Te", "Te", "Te", "Te", "Te", "Te", "Te", "Te"], "positions_A": [[14.734, -36.734, 22.139], [14.741, -34.609, 23.469], [16.573, -35.675, 20.808], [12.897, -33.538, 22.147], [12.894, -31.403, 23.462], [14.75, -32.491, 20.818], [11.051, -30.346, 22.135], [11.055, -28.222, 23.465], [12.89, -29.291, 20.798], [20.261, -39.928, 22.135], [20.254, -37.803, 23.462], [22.094, -38.858, 20.813], [18.423, -36.734, 22.127], [18.431, -34.612, 23.464], [20.268, -35.652, 20.82], [16.584, -33.548, 22.14], [16.57, -31.42, 23.464], [18.422, -32.478, 20.808], [14.736, -30.352, 22.127], [14.741, -28.23, 23.458], [16.577, -29.278, 20.81], [12.9, -27.165, 22.134], [12.9, -25.041, 23.466], [14.741, -26.091, 20.806], [11.056, -23.972, 22.14], [11.046, -21.843, 23.458], [12.898, -22.912, 20.806], [22.101, -36.733, 22.147], [22.107, -34.601, 23.469], [23.946, -35.68, 20.831], [20.267, -33.535, 22.141], [20.265, -31.403, 23.464], [22.116, -32.481, 20.809], [18.414, -30.352, 22.141], [18.418, -28.226, 23.469], [20.247, -29.293, 20.818], [16.58, -27.157, 22.14], [16.584, -25.025, 23.466], [18.432, -26.094, 20.832], [14.737, -23.969, 22.138], [14.729, -21.842, 23.466], [16.573, -22.906, 20.806], [12.889, -20.78, 22.135], [12.896, -18.654, 23.466], [14.729, -19.709, 20.832], [11.058, -17.588, 22.135], [11.053, -15.46, 23.465], [12.903, -16.515, 20.814], [22.106, -30.35, 22.126], [22.117, -28.23, 23.462], [23.948, -29.28, 20.798], [20.267, -27.165, 22.147], [20.261, -25.034, 23.465], [22.11, -26.108, 20.813], [18.424, -23.964, 22.134], [18.425, -21.837, 23.457], [20.27, -22.909, 20.798], [8.305, -19.136, 17.33], [5.058, -16.762, 17.308], [1.846, -14.362, 17.342], [-1.377, -11.972, 17.349], [8.753, -15.149, 17.337], [5.528, -12.764, 17.35], [2.32, -10.378, 17.308], [-0.926, -7.987, 17.336], [9.219, -11.186, 17.328], [5.993, -8.762, 17.336], [2.752, -6.38, 17.33], [-0.447, -3.995, 17.336], [9.66, -7.188, 17.336], [6.464, -4.799, 17.335], [3.23, -2.395, 17.349], [0.003, 0.013, 17.31], [9.676, -17.282, 15.569], [6.453, -14.89, 15.581], [3.231, -12.508, 15.57], [0.001, -10.108, 15.58], [10.139, -13.301, 15.569], [6.909, -10.904, 15.589], [3.692, -8.508, 15.572], [0.461, -6.12, 15.57], [10.592, -9.308, 15.572], [7.372, -6.916, 15.556], [4.15, -4.521, 15.589], [0.927, -2.132, 15.581], [9.216, -21.277, 15.59], [5.992, -18.887, 15.572], [2.759, -16.488, 15.569], [-0.452, -14.089, 15.568], [7.372, -17.017, 13.816], [4.151, -14.628, 13.813], [0.925, -12.232, 13.813], [10.596, -19.418, 13.819], [7.829, -13.029, 13.818], [4.616, -10.639, 13.817], [1.383, -8.247, 13.817], [11.057, -15.425, 13.809], [8.291, -9.05, 13.813], [5.065, -6.644, 13.813], [1.85, -4.255, 13.819], [11.521, -11.437, 13.817], [6.92, -21.007, 13.813], [3.684, -18.621, 13.817], [0.462, -16.224, 13.813], [10.133, -23.395, 13.817], [8.29, -19.145, 10.597], [5.066, -16.752, 10.597], [1.842, -14.359, 10.597], [-1.382, -11.966, 10.597], [8.751, -15.156, 10.597], [5.527, -12.763, 10.597], [2.303, -10.37, 10.597], [-0.921, -7.977, 10.597], [9.211, -11.168, 10.597], [5.987, -8.775, 10.597], [2.763, -6.382, 10.597], [-0.461, -3.988, 10.597], [9.672, -7.179, 10.597], [6.448, -4.786, 10.597], [3.224, -2.393, 10.597], [0.0, 0.0, 10.597], [9.672, -17.284, 8.841], [6.448, -14.89, 8.841], [3.224, -12.497, 8.841], [0.0, -10.104, 8.841], [10.132, -13.295, 8.841], [6.908, -10.902, 8.841], [3.684, -8.509, 8.841], [0.461, -6.116, 8.841], [10.593, -9.307, 8.841], [7.369, -6.913, 8.841], [4.145, -4.52, 8.841], [0.921, -2.127, 8.841], [9.211, -21.272, 8.841], [5.987, -18.879, 8.841], [2.763, -16.486, 8.841], [-0.461, -14.093, 8.841], [7.369, -17.018, 7.078], [4.145, -14.625, 7.078], [0.921, -12.232, 7.078], [10.593, -19.411, 7.078], [7.829, -13.029, 7.078], [4.606, -10.636, 7.078], [1.382, -8.243, 7.078], [11.053, -15.422, 7.078], [8.29, -9.041, 7.078], [5.066, -6.648, 7.078], [1.842, -4.254, 7.078], [11.514, -11.434, 7.078], [6.908, -21.006, 7.078], [3.684, -18.613, 7.078], [0.461, -16.22, 7.078], [10.132, -23.399, 7.078]]}}, {"contact_thickness": "2 layers", "contact_strains": [-0.0392, -0.0392], "area_A2": 152.83, "weight": 0.133, "values": {"electron_barrier_eV": 0.801, "hole_barrier_eV": 0.94, "work_function_of_slab_underside_eV": 4.93, "vacuum_level_change_on_adding_sheet_eV": 0.005, "rigid_work_of_separation_J_per_m2": 0.272, "spacing_between_outer_planes_A": 3.462}, "largest_force_eV_per_A": 0.005, "structure_from_learned_potential": {"cell_A": [[-3.684, 12.763, 0.0], [-9.211, -9.572, 0.0], [0.0, 0.0, 30.946]], "symbols": ["Pt", "Se", "Se", "Pt", "Se", "Se", "Pt", "Se", "Se", "Pt", "Se", "Se", "Pt", "Se", "Se", "Pt", "Se", "Se", "Pt", "Se", "Se", "Pt", "Se", "Se", "Pt", "Se", "Se", "Pt", "Se", "Se", "Pt", "Se", "Se", "Pt", "Se", "Se", "Pt", "Se", "Se", "Te", "Te", "Te", "Te", "Te", "Te", "Te", "Te", "Te", "Te", "Te", "Te", "Zr", "Zr", "Zr", "Zr", "Zr", "Zr", "Zr", "Zr", "Zr", "Zr", "Zr", "Zr", "Te", "Te", "Te", "Te", "Te", "Te", "Te", "Te", "Te", "Te", "Te", "Te", "Te", "Te", "Te", "Te", "Te", "Te", "Te", "Te", "Te", "Te", "Te", "Te", "Zr", "Zr", "Zr", "Zr", "Zr", "Zr", "Zr", "Zr", "Zr", "Zr", "Zr", "Zr", "Te", "Te", "Te", "Te", "Te", "Te", "Te", "Te", "Te", "Te", "Te", "Te"], "positions_A": [[-11.66, 1.228, 22.521], [-11.638, 3.334, 23.892], [-9.81, 2.311, 21.213], [-13.499, 4.407, 22.596], [-13.493, 6.544, 23.918], [-11.668, 5.465, 21.245], [-15.34, 7.613, 22.582], [-15.346, 9.765, 23.867], [-13.5, 8.65, 21.223], [-9.811, 4.422, 22.558], [-9.821, 6.547, 23.899], [-7.965, 5.496, 21.236], [-11.666, 7.603, 22.561], [-11.695, 9.736, 23.882], [-9.836, 8.684, 21.235], [-13.511, 10.804, 22.514], [-13.514, 12.925, 23.855], [-11.658, 11.891, 21.221], [-7.987, 7.622, 22.561], [-8.002, 9.738, 23.912], [-6.163, 8.69, 21.228], [-9.841, 10.808, 22.576], [-9.852, 12.929, 23.928], [-8.0, 11.892, 21.294], [-11.662, 14.006, 22.56], [-11.659, 16.134, 23.904], [-9.792, 15.079, 21.286], [-4.294, 7.624, 22.527], [-4.282, 9.738, 23.871], [-2.458, 8.677, 21.177], [-6.149, 10.804, 22.582], [-6.127, 12.917, 23.946], [-4.324, 11.864, 21.247], [-7.981, 14.001, 22.637], [-7.974, 16.152, 23.942], [-6.138, 15.038, 21.306], [-9.81, 17.205, 22.584], [-9.816, 19.347, 23.893], [-7.961, 18.24, 21.243], [0.005, 0.038, 17.807], [-1.852, 6.393, 17.839], [-2.775, 2.675, 17.781], [-3.659, -1.053, 17.786], [-4.591, -4.782, 17.822], [-4.596, 9.056, 17.836], [-5.546, 5.309, 17.813], [-6.448, 1.582, 17.794], [-7.346, -2.131, 17.82], [-8.291, -5.824, 17.818], [-9.219, 4.263, 17.823], [-10.128, 0.539, 17.846], [-2.139, 0.538, 15.942], [-3.994, 6.912, 15.983], [-4.923, 3.186, 15.946], [-5.824, -0.545, 15.952], [-6.741, -4.257, 15.966], [-6.738, 9.563, 15.965], [-7.681, 5.844, 15.964], [-8.605, 2.121, 15.972], [-9.514, -1.597, 15.99], [-10.437, -5.303, 15.964], [-11.356, 4.8, 15.962], [-12.273, 1.068, 15.984], [-5.202, 11.17, 14.11], [-3.379, 4.808, 14.112], [-4.299, 1.069, 14.094], [-5.209, -2.66, 14.106], [-9.821, 6.393, 14.105], [-6.132, 7.45, 14.115], [-7.074, 3.726, 14.106], [-7.991, 0.0, 14.119], [-8.901, -3.703, 14.119], [-9.818, -7.422, 14.102], [-10.746, 2.665, 14.118], [-11.663, -1.055, 14.134], [0.0, 0.0, 10.703], [-1.842, 6.382, 10.703], [-2.763, 2.659, 10.703], [-3.684, -1.064, 10.703], [-4.606, -4.786, 10.703], [-4.606, 9.041, 10.703], [-5.527, 5.318, 10.703], [-6.448, 1.595, 10.703], [-7.369, -2.127, 10.703], [-8.29, -5.85, 10.703], [-9.211, 4.254, 10.703], [-10.132, 0.532, 10.703], [-2.149, 0.532, 8.853], [-3.992, 6.913, 8.853], [-4.913, 3.191, 8.853], [-5.834, -0.532, 8.853], [-6.755, -4.254, 8.853], [-6.755, 9.572, 8.853], [-7.676, 5.85, 8.853], [-8.597, 2.127, 8.853], [-9.518, -1.595, 8.853], [-10.439, -5.318, 8.853], [-11.36, 4.786, 8.853], [-12.282, 1.064, 8.853], [-5.22, 11.168, 7.0], [-3.377, 4.786, 7.0], [-4.298, 1.064, 7.0], [-5.22, -2.659, 7.0], [-9.825, 6.382, 7.0], [-6.141, 7.445, 7.0], [-7.062, 3.723, 7.0], [-7.983, 0.0, 7.0], [-8.904, -3.723, 7.0], [-9.825, -7.445, 7.0], [-10.746, 2.659, 7.0], [-11.667, -1.064, 7.0]]}, "structure_after_dft": {"cell_A": [[-3.684, 12.763, 0.0], [-9.211, -9.572, 0.0], [0.0, 0.0, 30.946]], "symbols": ["Pt", "Se", "Se", "Pt", "Se", "Se", "Pt", "Se", "Se", "Pt", "Se", "Se", "Pt", "Se", "Se", "Pt", "Se", "Se", "Pt", "Se", "Se", "Pt", "Se", "Se", "Pt", "Se", "Se", "Pt", "Se", "Se", "Pt", "Se", "Se", "Pt", "Se", "Se", "Pt", "Se", "Se", "Te", "Te", "Te", "Te", "Te", "Te", "Te", "Te", "Te", "Te", "Te", "Te", "Zr", "Zr", "Zr", "Zr", "Zr", "Zr", "Zr", "Zr", "Zr", "Zr", "Zr", "Zr", "Te", "Te", "Te", "Te", "Te", "Te", "Te", "Te", "Te", "Te", "Te", "Te", "Te", "Te", "Te", "Te", "Te", "Te", "Te", "Te", "Te", "Te", "Te", "Te", "Zr", "Zr", "Zr", "Zr", "Zr", "Zr", "Zr", "Zr", "Zr", "Zr", "Zr", "Zr", "Te", "Te", "Te", "Te", "Te", "Te", "Te", "Te", "Te", "Te", "Te", "Te"], "positions_A": [[-11.664, 1.227, 22.477], [-11.646, 3.336, 23.832], [-9.814, 2.308, 21.164], [-13.502, 4.409, 22.534], [-13.498, 6.542, 23.85], [-11.666, 5.468, 21.189], [-15.342, 7.612, 22.519], [-15.348, 9.757, 23.809], [-13.5, 8.655, 21.169], [-9.816, 4.421, 22.508], [-9.824, 6.545, 23.842], [-7.972, 5.494, 21.183], [-11.667, 7.604, 22.508], [-11.69, 9.736, 23.824], [-9.834, 8.679, 21.182], [-13.511, 10.803, 22.47], [-13.514, 12.925, 23.802], [-11.66, 11.885, 21.17], [-7.988, 7.618, 22.511], [-8.001, 9.737, 23.849], [-6.162, 8.684, 21.176], [-9.839, 10.806, 22.519], [-9.846, 12.931, 23.856], [-7.999, 11.882, 21.226], [-11.665, 14.003, 22.506], [-11.66, 16.131, 23.842], [-9.803, 15.076, 21.218], [-4.297, 7.62, 22.481], [-4.288, 9.736, 23.815], [-2.459, 8.676, 21.136], [-6.15, 10.801, 22.524], [-6.134, 12.918, 23.869], [-4.32, 11.862, 21.191], [-7.983, 13.998, 22.559], [-7.974, 16.144, 23.864], [-6.136, 15.04, 21.232], [-9.815, 17.2, 22.524], [-9.818, 19.338, 23.834], [-7.968, 18.241, 21.184], [0.005, 0.028, 17.72], [-1.855, 6.382, 17.746], [-2.776, 2.667, 17.694], [-3.665, -1.063, 17.698], [-4.596, -4.792, 17.727], [-4.603, 9.048, 17.744], [-5.549, 5.306, 17.722], [-6.448, 1.578, 17.705], [-7.349, -2.141, 17.731], [-8.291, -5.834, 17.725], [-9.219, 4.257, 17.729], [-10.126, 0.531, 17.754], [-2.142, 0.54, 15.864], [-3.996, 6.914, 15.901], [-4.925, 3.19, 15.865], [-5.827, -0.543, 15.871], [-6.749, -4.255, 15.877], [-6.744, 9.566, 15.878], [-7.683, 5.848, 15.873], [-8.604, 2.124, 15.888], [-9.517, -1.596, 15.911], [-10.441, -5.306, 15.881], [-11.358, 4.798, 15.875], [-12.278, 1.069, 15.905], [-5.204, 11.164, 14.042], [-3.382, 4.799, 14.042], [-4.3, 1.061, 14.027], [-5.21, -2.665, 14.033], [-9.825, 6.385, 14.03], [-6.134, 7.441, 14.041], [-7.075, 3.717, 14.033], [-7.993, -0.008, 14.05], [-8.904, -3.71, 14.047], [-9.822, -7.43, 14.031], [-10.75, 2.658, 14.047], [-11.664, -1.062, 14.065], [0.0, 0.0, 10.835], [-1.842, 6.382, 10.835], [-2.763, 2.659, 10.835], [-3.684, -1.064, 10.835], [-4.606, -4.786, 10.835], [-4.606, 9.041, 10.835], [-5.527, 5.318, 10.835], [-6.448, 1.595, 10.835], [-7.369, -2.127, 10.835], [-8.29, -5.85, 10.835], [-9.211, 4.254, 10.835], [-10.132, 0.532, 10.835], [-2.149, 0.532, 8.998], [-3.992, 6.913, 8.998], [-4.913, 3.191, 8.998], [-5.834, -0.532, 8.998], [-6.755, -4.254, 8.998], [-6.755, 9.572, 8.998], [-7.676, 5.85, 8.998], [-8.597, 2.127, 8.998], [-9.518, -1.595, 8.998], [-10.439, -5.318, 8.998], [-11.36, 4.786, 8.998], [-12.282, 1.064, 8.998], [-5.22, 11.168, 7.15], [-3.377, 4.786, 7.15], [-4.298, 1.064, 7.15], [-5.22, -2.659, 7.15], [-9.825, 6.382, 7.15], [-6.141, 7.445, 7.15], [-7.062, 3.723, 7.15], [-7.983, 0.0, 7.15], [-8.904, -3.723, 7.15], [-9.825, -7.445, 7.15], [-10.746, 2.659, 7.15], [-11.667, -1.064, 7.15]]}}], "run_times": ["starting structure from the learned potential PET-MAD, 2 runs (111 to 153 atoms): 40 to 62 s each on 16 vCPUs (AMD EPYC).", "r²SCAN+rVV10 relaxation in our DFT code, 2 runs (111 to 153 atoms): 1,061 to 3,664 s each on 60 vCPUs (AMD EPYC, Intel Xeon).", "r²SCAN+rVV10 single point in our DFT code, 2 runs (111 to 153 atoms): 216 to 492 s each on 60 vCPUs (AMD EPYC, Intel Xeon).", "r²SCAN+rVV10 single points on the whole and its two parts in our DFT code, 2 runs (111 to 153 atoms): 196 to 364 s each on 60 vCPUs (AMD EPYC)."]}